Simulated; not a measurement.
{"formula": "Tl2Ag2GeTe4", "space_group": "Fmm2", "property": "Bader charges", "method": {"name": "r²SCAN+rVV10, with Bader's analysis of the density", "program": "our DFT code", "known_error": "In our tests on over 100 crystals, our DFT code's and VASP's mean charges of an element differed by 0.01 e in the median, and by about 0.3 e at most, in perchlorates, where our DFT code's match a calculation with all the electrons."}, "notes": ["A Bader charge is not an oxidation state: in a salt it's usually smaller, and in an alloy it also counts how the atoms share the space.", "Our own script averages the atoms' charges, and gives any maximum of the density on a bond between two like atoms of a non-metal or metalloid to those atoms.", "The values leave out spin–orbit coupling.", "The remaining notes are on the crystal's structure and ground state.", "r²SCAN+rVV10 puts Cu's and Ag's filled d levels too high, so such a compound's gap is typically 0.6 to 1.1 eV too narrow, and can close."], "structure": {"cell": {"a": 11.772, "b": 12.237, "c": 7.399}, "sites": [["Tl", "8b", 0.25, 0.25, 0], ["Ag", "8c", 0, 0.1161, 0.097], ["Ge", "4a", 0, 0, 0.5175], ["Te", "8c", 0, 0.1677, 0.7352], ["Te", "8d", 0.1749, 0, 0.2983]], "relaxed_in": "r²SCAN+rVV10", "starting_structure": "a calculated one, made by putting other elements into a structure from the Materials Project or the Crystallography Open Database and relaxing it with the learned potential PET-OMat"}, "values": {"mean_charges_e": {"Tl": 0.48, "Ag": 0.14, "Ge": 0.45, "Te": -0.42}, "mean_basin_volumes_Å3": {"Tl": 29.5, "Ag": 21.2, "Ge": 19.2, "Te": 36.5}}, "ground_state": {"method": "r²SCAN+rVV10", "program": "our DFT code", "energy_above_hull_meV_per_atom": 0, "magnetic_order": "none"}, "run_times": {"this_property": ["Our DFT code, r²SCAN+rVV10 single point with Bader charges (9 atoms, 189 k-points): 56 s on 4 vCPUs (Intel Xeon)."]}}